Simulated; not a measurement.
{"material": "amorphous SiO₂/largely crystalline HfO₂ with an oxide layer of 50% Be and 50% Ra", "family": "dipole layers between amorphous silica and largely crystalline hafnia", "design": {"dopant": "Ra", "codopant": "Be", "share": 50}, "added_cations_1e14_per_cm2": {"Be": 3.63, "Ra": 3.63}, "method": "Learned potentials made this structure. NEP89 quenched the two films, and PET-MAD relaxed them, and then, with every mass set to 25 u, melted the middle of the stack at 5000 K, held it at 3200 K for 4.5 ps, cooled it to 1400 K in 9 ps and then to 100 K, and relaxed it. r²SCAN at 500 eV (PAW, Γ point, dipole correction) then relaxed it for up to 12 steps, towards 0.12 eV/Å. Atoms tagged 0 stayed where the potentials put them, and those tagged 2 moved as one body. The undoped stacks' and crystalline oxides' values were calculated beforehand in the DFT code, with the same PAW files. A threshold shift is the vacuum step of a blank, which is the same stack with a layer of HfO₂, less this stack's.", "check_against_measurements": "This method missed its check: for six elements, differences between mean shifts were 0.32 V off, where 0.25 was allowed and predicting no change gives 0.44. That supports a large change's direction, and not its size. The other quantities are unchecked. No measured shift was compared for Be. No measured shift was compared for Ra.", "limits": "There is no silicon channel, gate metal or fixed charge, and the layer was put at the interface by hand. The potentials have no explicit long-range electrostatics. PET-MAD's energies favour large dipoles more than r²SCAN's do, so it probably exaggerates differences between layers. The slab's free faces can set its gap. The melt's height is fixed by an assumed volume for each oxide, which the added thickness mostly repeats.", "note": "This is one small glass. Its step scatters from glass to glass by 0.6 to 1.2 V, depending on the layer, so only the mean of many is a prediction. A state's shares are as the DFT code divides it among the atoms, and another division would give other shares.", "zero_of_the_shifts": "The blank only adds HfO₂ to HfO₂, which should shift nothing, yet its vacuum step lies 0.26 ± 0.05 V from that of the stack with no layer, for an unknown cause. So the zero of these shifts is unsure by about that much, and those from the blank were mostly more negative than the measured ones.", "threshold_shift_of_all_cells_V": {"mean": -0.628, "standard_error": 0.077, "cells": 128, "mean_from_the_stack_with_no_layer": -0.363}, "r2SCAN": {"vacuum_step_hafnia_less_silica_eV": -0.892, "slab_gap_eV": 4.293, "highest_filled_state_shares": {"O": 0.94, "Si": 0.04, "Hf": 0.0, "Ra": 0.01, "Be": 0.0}, "lowest_empty_state_shares": {"O": 0.61, "Si": 0.05, "Hf": 0.21, "Ra": 0.1, "Be": 0.03}, "threshold_shift_V": -0.725, "largest_force_left_eV_per_angstrom": 0.087, "dopants": {"Be": {"effective_coordination_number": 3.39, "oxygen_bond_angstrom": 1.608, "share_of_its_oxygens_on_Si": 0.36, "share_of_its_oxygens_on_Hf": 0.55}, "Ra": {"effective_coordination_number": 6.96, "oxygen_bond_angstrom": 2.904, "share_of_its_oxygens_on_Si": 0.35, "share_of_its_oxygens_on_Hf": 0.69}}, "Si_O_Si_bridges": 44, "oxygens_on_one_Si": 8, "O_O_bonds": 0}, "structure_from_the_learned_potentials": {"cell_angstrom": [10.5, 10.5, 29.0], "elements": "O O O O Si O Si O O O O O Si O O Si Si Si O Si Si O O O Si O Si O O Si O O O Si O O O O O Si Si O O Si O O O O O Si Si O O O O O O Si Si O Si O O O Si Si O O Si O O Si O O Hf Hf O O O O O O O O O Hf Hf O Hf O Hf Hf Hf Hf O O Hf O Hf O O O O O O O O Hf Hf O Hf Hf Hf O O O Hf O O O O O O Hf O Hf O O O O O O Hf Hf O O O Hf O O O O Hf Hf Ra Be O O Ra Be O Be O O O O Ra O Ra Be", "tags": "1011000011011110101110010000111011011111000100010111010000001110010100101121121211222112121112222122121112122222112222212112111112122121111222121111111111111111", "positions_angstrom": [[5.066, 7.884, 10.153], [8.443, 6.073, 7.895], [8.041, 4.08, 14.325], [7.008, 1.406, 15.25], [9.724, 2.888, 8.376], [2.887, 0.908, 8.081], [4.263, 3.494, 7.049], [10.034, 6.24, 5.885], [5.172, 0.031, 11.374], [2.853, 1.432, 13.29], [4.219, 4.968, 6.382], [9.458, 6.506, 10.436], [3.75, 1.707, 9.144], [5.538, 5.207, 9.415], [3.061, 8.985, 11.484], [7.697, 0.242, 5.906], [2.509, 2.247, 12.004], [8.454, 5.959, 6.262], [6.388, 2.429, 10.475], [3.902, 5.005, 12.166], [6.235, 4.086, 10.42], [3.634, 6.554, 8.244], [2.22, 6.694, 6.079], [0.972, 2.164, 11.401], [1.938, 1.7, 6.994], [7.77, 4.581, 5.672], [6.352, 8.117, 6.166], [4.83, 7.526, 6.022], [7.763, 4.625, 10.249], [6.031, 0.822, 10.232], [9.188, 2.602, 12.529], [3.028, 2.708, 6.293], [8.91, 8.746, 8.984], [8.881, 5.456, 9.349], [8.655, 2.882, 7.189], [9.365, 2.002, 9.712], [9.255, 7.96, 12.671], [3.606, 3.674, 18.751], [3.334, 1.793, 10.67], [9.951, 1.783, 11.192], [7.491, 9.409, 8.549], [9.236, 10.458, 5.463], [0.541, 7.594, 7.98], [1.49, 8.718, 11.636], [6.641, 9.567, 5.434], [3.904, 3.24, 8.641], [10.012, 4.357, 9.011], [7.118, 10.173, 9.931], [6.643, 8.289, 7.749], [4.448, 6.427, 9.638], [9.456, 3.928, 13.599], [5.448, 4.406, 11.83], [7.672, 0.173, 7.54], [1.116, 7.122, 11.866], [0.144, 10.117, 7.747], [0.609, 8.67, 5.579], [5.844, 3.1, 6.878], [0.024, 8.908, 8.828], [0.727, 7.261, 6.38], [7.322, 1.73, 5.354], [10.044, 6.723, 11.947], [2.81, 3.844, 12.259], [3.537, 5.943, 10.888], [1.306, 0.767, 5.822], [0.179, 10.134, 6.117], [4.686, 8.923, 11.409], [0.671, 2.4, 7.795], [9.807, 5.309, 12.766], [3.73, 6.478, 6.646], [7.495, 7.1, 5.62], [5.128, 0.901, 8.919], [7.357, 3.101, 6.26], [5.441, 7.157, 17.772], [5.861, 2.648, 17.69], [7.414, 7.081, 23.218], [1.649, 3.87, 19.528], [2.46, 5.21, 15.721], [8.562, 1.832, 23.646], [8.465, 6.262, 16.459], [8.888, 3.583, 21.833], [0.658, 3.998, 17.751], [0.176, 3.486, 14.545], [3.311, 5.328, 23.643], [0.914, 3.579, 21.64], [0.875, 8.831, 23.598], [0.675, 0.139, 19.452], [4.25, 6.148, 15.52], [8.563, 8.83, 23.646], [9.148, 5.164, 18.066], [6.162, 3.584, 21.633], [3.918, 8.59, 18.139], [3.839, 1.757, 18.059], [1.045, 7.112, 19.603], [7.414, 3.581, 23.219], [3.317, 8.835, 23.642], [6.121, 8.833, 23.587], [4.753, 8.834, 22.113], [9.028, 10.488, 14.105], [10.005, 8.832, 22.124], [3.316, 1.832, 23.642], [2.138, 8.796, 19.057], [3.633, 3.581, 21.825], [8.504, 3.509, 17.203], [4.455, 10.366, 17.54], [9.967, 1.591, 19.985], [3.638, 7.082, 21.833], [10.274, 5.266, 19.92], [4.753, 1.833, 22.112], [7.417, 0.08, 23.219], [0.872, 1.833, 23.601], [10.005, 1.832, 22.125], [2.167, 3.58, 23.223], [7.139, 7.688, 16.647], [5.307, 8.466, 12.781], [8.886, 7.085, 21.828], [6.117, 5.332, 23.59], [2.167, 7.081, 23.223], [6.164, 7.08, 21.631], [0.916, 7.084, 21.639], [2.091, 1.583, 19.093], [3.637, 0.084, 21.826], [2.345, 5.693, 19.496], [4.109, 5.843, 13.52], [2.171, 0.081, 23.224], [5.825, 7.45, 15.191], [6.356, 6.996, 19.612], [5.033, 8.599, 19.897], [5.558, 4.691, 15.817], [5.03, 1.882, 19.978], [0.869, 5.336, 23.591], [10.29, 7.145, 18.042], [8.559, 5.334, 23.642], [4.75, 5.331, 22.115], [5.608, 3.764, 19.424], [6.121, 1.834, 23.586], [7.848, 8.136, 18.681], [10.104, 9.898, 17.902], [6.989, 3.284, 15.977], [10.147, 8.789, 20.072], [8.89, 0.081, 21.833], [0.915, 0.08, 21.643], [6.164, 0.081, 21.633], [1.559, 3.574, 15.992], [10.001, 5.335, 22.118], [0.531, 8.389, 15.71], [9.752, 9.558, 12.835], [7.749, 9.437, 16.122], [9.397, 0.369, 11.758], [4.546, 10.492, 14.475], [8.954, 1.072, 13.086], [0.795, 9.152, 10.208], [9.474, 8.523, 18.598], [4.975, 5.521, 20.057], [3.223, 7.835, 16.376], [7.347, 5.175, 19.072], [2.896, 2.164, 16.343], [7.431, 0.502, 19.166], [0.849, 9.481, 12.902], [6.905, 6.537, 13.092], [7.942, 0.149, 15.226]]}, "structure_after_r2SCAN": {"cell_angstrom": [10.5, 10.5, 29.0], "elements": "O O O O Si O Si O O O O O Si O O Si Si Si O Si Si O O O Si O Si O O Si O O O Si O O O O O Si Si O O Si O O O O O Si Si O O O O O O Si Si O Si O O O Si Si O O Si O O Si O O Hf Hf O O O O O O O O O Hf Hf O Hf O Hf Hf Hf Hf O O Hf O Hf O O O O O O O O Hf Hf O Hf Hf Hf O O O Hf O O O O O O Hf O Hf O O O O O O Hf Hf O O O Hf O O O O Hf Hf Ra Be O O Ra Be O Be O O O O Ra O Ra Be", "tags": "1011000011011110101110010000111011011111000100010111010000001110010100101121121211222112121112222122121112122222112222212112111112122121111222121111111111111111", "positions_angstrom": [[5.069, 7.818, 10.144], [8.443, 6.073, 7.895], [7.973, 3.964, 14.19], [6.956, 1.266, 15.01], [9.724, 2.888, 8.376], [2.887, 0.908, 8.081], [4.263, 3.494, 7.049], [10.034, 6.24, 5.885], [5.114, -0.028, 11.324], [2.751, 1.352, 13.264], [4.219, 4.968, 6.382], [9.384, 6.499, 10.422], [3.751, 1.702, 9.142], [5.535, 5.167, 9.379], [3.068, 8.858, 11.499], [7.697, 0.242, 5.906], [2.451, 2.174, 11.975], [8.454, 5.959, 6.262], [6.373, 2.38, 10.466], [3.837, 4.931, 12.114], [6.204, 4.031, 10.392], [3.634, 6.554, 8.244], [2.22, 6.694, 6.079], [0.94, 2.074, 11.317], [1.938, 1.7, 6.994], [7.77, 4.581, 5.672], [6.352, 8.117, 6.166], [4.83, 7.526, 6.022], [7.736, 4.57, 10.224], [5.995, 0.779, 10.226], [9.147, 2.467, 12.466], [3.028, 2.708, 6.293], [8.913, 8.75, 8.979], [8.852, 5.43, 9.346], [8.655, 2.882, 7.189], [9.337, 1.959, 9.671], [9.271, 7.824, 12.711], [3.503, 3.433, 18.619], [3.335, 1.764, 10.66], [9.922, 1.67, 11.145], [7.491, 9.409, 8.549], [9.236, 10.458, 5.463], [0.541, 7.594, 7.98], [1.492, 8.619, 11.616], [6.641, 9.567, 5.434], [3.904, 3.24, 8.641], [10.012, 4.357, 9.011], [7.103, 10.152, 9.928], [6.643, 8.289, 7.749], [4.442, 6.382, 9.628], [9.402, 3.807, 13.504], [5.383, 4.33, 11.781], [7.672, 0.173, 7.54], [1.098, 7.016, 11.774], [0.144, 10.117, 7.747], [0.609, 8.67, 5.579], [5.844, 3.1, 6.878], [0.024, 8.908, 8.828], [0.727, 7.261, 6.38], [7.322, 1.73, 5.354], [10.034, 6.625, 11.917], [2.74, 3.774, 12.218], [3.492, 5.856, 10.823], [1.306, 0.767, 5.822], [0.179, 10.134, 6.117], [4.693, 8.852, 11.403], [0.671, 2.4, 7.795], [9.771, 5.175, 12.658], [3.73, 6.478, 6.646], [7.495, 7.1, 5.62], [5.126, 0.897, 8.889], [7.357, 3.101, 6.26], [5.324, 6.932, 17.637], [5.764, 2.435, 17.517], [7.314, 6.823, 23.077], [1.536, 3.617, 19.38], [2.446, 4.994, 15.679], [8.461, 1.573, 23.505], [8.368, 6.135, 16.298], [8.788, 3.324, 21.692], [0.582, 3.77, 17.596], [0.115, 3.375, 14.454], [3.211, 5.069, 23.503], [0.814, 3.32, 21.5], [0.775, 8.572, 23.458], [0.559, -0.099, 19.325], [4.194, 6.016, 15.447], [8.463, 8.571, 23.506], [9.047, 4.974, 17.898], [6.062, 3.325, 21.493], [3.809, 8.376, 18.024], [3.743, 1.513, 17.946], [0.944, 6.867, 19.463], [7.314, 3.323, 23.079], [3.217, 8.576, 23.502], [6.021, 8.574, 23.447], [4.653, 8.575, 21.972], [9.003, 10.318, 14.051], [9.905, 8.574, 21.983], [3.216, 1.574, 23.501], [2.023, 8.559, 18.919], [3.533, 3.323, 21.684], [8.422, 3.338, 17.001], [4.404, 10.137, 17.461], [9.874, 1.359, 19.859], [3.537, 6.824, 21.692], [10.162, 5.016, 19.77], [4.653, 1.575, 21.972], [7.317, -0.178, 23.079], [0.772, 1.575, 23.46], [9.904, 1.574, 21.984], [2.066, 3.322, 23.082], [7.045, 7.553, 16.544], [5.386, 8.418, 12.736], [8.786, 6.826, 21.687], [6.016, 5.074, 23.449], [2.066, 6.823, 23.083], [6.063, 6.822, 21.491], [0.816, 6.826, 21.498], [1.991, 1.329, 18.96], [3.536, -0.174, 21.685], [2.233, 5.436, 19.396], [4.02, 5.788, 13.45], [2.071, -0.177, 23.084], [5.74, 7.33, 15.11], [6.24, 6.75, 19.471], [4.922, 8.338, 19.78], [5.495, 4.534, 15.661], [4.932, 1.644, 19.829], [0.769, 5.078, 23.451], [10.185, 6.919, 17.915], [8.459, 5.076, 23.502], [4.65, 5.073, 21.974], [5.507, 3.517, 19.26], [6.02, 1.576, 23.446], [7.744, 7.904, 18.58], [9.961, 9.677, 17.806], [6.896, 3.111, 15.805], [10.05, 8.528, 19.941], [8.789, -0.177, 21.693], [0.815, -0.178, 21.503], [6.064, -0.178, 21.492], [1.528, 3.362, 15.861], [9.9, 5.076, 21.978], [0.396, 8.248, 15.614], [9.746, 9.416, 12.824], [7.581, 9.355, 16.072], [9.392, 0.242, 11.703], [4.458, 10.309, 14.479], [8.916, 0.923, 13.038], [0.822, 9.122, 10.192], [9.376, 8.286, 18.486], [4.888, 5.268, 19.921], [3.124, 7.707, 16.239], [7.257, 4.954, 18.903], [2.804, 1.896, 16.23], [7.308, 0.225, 18.934], [0.834, 9.352, 12.882], [6.906, 6.378, 13.037], [7.854, -0.003, 15.106]]}, "run_times": ["melt and quench of 2 cells with the learned potential PET-MAD, 64 runs (160 atoms): 2,158 to 6,108 s each on 4 vCPUs (AMD EPYC, Intel Xeon).", "r²SCAN relaxation, 128 runs (160 atoms): 242 to 1,417 s each on 16 vCPUs (AMD EPYC, Intel Xeon).", "HSE06 single point, 4 runs (160 atoms): 644 to 973 s each on 16 vCPUs (AMD EPYC, Intel Xeon)."]}